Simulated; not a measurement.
{"formula": "CaMg3Rh", "space_group": "P2_1/m", "property": "plasma frequency and Fermi velocity", "method": {"name": "r²SCAN", "program": "The DFT code and BoltzTraP2 26.3.1", "known_error": "In our tests on 28 metals, its plasma frequencies missed the measured ones by 13% in the median and were mostly too high, most of all in the magnets Fe and FeSn, at 1.7 and 2.6 times the measured."}, "notes": ["BoltzTraP2 interpolated the bands from 1888 irreducible k-points. The sums over the Fermi surface are at 300 K, without spin–orbit coupling. The plasma frequency is Drude's, unscreened. All electrons are taken to have one mean free path λ, which isn't calculated. Correlations that make electrons heavier are left out."], "values": {"plasma_frequency_eV": 4.27, "rms_fermi_velocity_1e5_m_per_s": 5.95, "resistivity_times_mean_free_path_1e-16_ohm_m2": 17.1, "lowest_plasma_frequency_eV": 3.81, "highest_plasma_frequency_eV": 4.89, "resistivity_times_mean_free_path_along_best_axis_1e-16_ohm_m2": 13.4, "resistivity_times_mean_free_path_along_worst_axis_1e-16_ohm_m2": 20.4}, "structure": {"cell": {"a": 5.588, "b": 6.005, "c": 7.221, "beta": 109.93}, "sites": [["Ca", "2e", 0.0852, 0.25, 0.3961], ["Mg", "2e", 0.026, 0.25, 0.8717], ["Mg", "4f", 0.4865, 0.0001, 0.2121], ["Rh", "2e", 0.6429, 0.25, 0.5355]], "relaxed_in": "r²SCAN", "starting_structure": "a calculated one from the Alexandria database"}, "ground_state": {"method": "r²SCAN", "program": "dft", "energy_above_hull_meV_per_atom": 68, "magnetic_order": "none"}, "notes_on_the_results": {"notes": ["The plasma frequency is 4.89 eV at 2° from the normal to the ab plane, 4.01 at 2° from a and 3.81 along b, with a root mean square of 4.27. On their own k-mesh, these sums have 0.45 states per eV and atom at the Fermi level.", "The resistivity times λ is 13.4 × 10⁻¹⁶ Ω m² normal to the ab plane, 19.4 along a and 20.4 along b, with a harmonic mean of 17.1."]}, "run_times": {"this_property": ["r²SCAN single point with band energies, 7 runs (10 atoms, 192 k-points): from 10 s (bands at 108 k-points) to 40 s (bands at 1,888 k-points) on 16 vCPUs (AMD EPYC), summing to 2.2 min.", "BoltzTraP2, band interpolation and Boltzmann transport, 4 runs (10 atoms, 6 bands): from 5 s (108 irreducible k-points) to 17 s (1,888 irreducible k-points) on 4 vCPUs (AMD EPYC), summing to 33 s.", "Together these used 37 vCPU-minutes."]}}